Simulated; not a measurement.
{"formula": "C6H9N3O2", "space_group": "P2_1", "property": "spin–orbit splittings at the band edges", "method": {"name": "r²SCAN with spin–orbit coupling", "program": "dft", "known_error": "In our tests on 11 semiconductors with no atom heavier than tellurium, r²SCAN's split-off energies were typically 5% under the measured ones (in Carrier and Wei, arXiv:cond-mat/0403409), while its gaps are usually too narrow, and its spin splittings have had only one test against measurement (Sakano et al., arXiv:1205.3005)."}, "notes": ["The bands, and so the gap, were made self-consistent with spin–orbit coupling, with no atom moved.", "Coordinates of k are in the reciprocal axes of the conventional cell.", "The remaining notes are on the crystal's structure and ground state.", "In a crystal of molecules, the gap in r²SCAN+rVV10 was typically 35 to 45% narrower than by G₀W₀ in our tests."], "values": {"r²SCAN_gap_without_the_coupling_eV": 4.73, "r²SCAN_gap_with_the_coupling_eV": 4.73, "valence_top_at": "near k = (0.5, 0, −0.46)", "conduction_bottom_at": "zone-boundary point k = (0, 0, 0.5)", "valence_spin_splitting_meV": 0, "valence_spin_splitting_coefficient_α_eV_Å": "under 0.05", "conduction_spin_splitting_meV": 0, "conduction_spin_splitting_coefficient_α_eV_Å": "under 0.05"}, "structure": {"cell": {"a": 5.1, "b": 7.07, "c": 9.43, "beta": 96.4}, "sites": [["C", "2a", 0.0549, 0, 0.0049], ["C", "2a", 0.0669, 0.8856, 0.4844], ["C", "2a", 0.1221, 0.0578, 0.8566], ["C", "2a", 0.1283, 0.8822, 0.7612], ["C", "2a", 0.1971, 0.9289, 0.6157], ["C", "2a", 0.428, 0.044, 0.4582], ["H", "2a", 0.0276, 0.6563, 0.1908], ["H", "2a", 0.0659, 0.3159, 0.2462], ["H", "2a", 0.1141, 0.3098, 0.5454], ["H", "2a", 0.1869, 0.9543, 0.2754], ["H", "2a", 0.2703, 0.7809, 0.8143], ["H", "2a", 0.3555, 0.2934, 0.9041], ["H", "2a", 0.422, 0.6156, 0.5936], ["H", "2a", 0.4484, 0.1572, 0.768], ["H", "2a", 0.477, 0.5876, 0.0639], ["O", "2a", 0.186, 0.4782, 0.9818], ["O", "2a", 0.2438, 0.9718, 0.0992], ["N", "2a", 0.2168, 0.9599, 0.386], ["N", "2a", 0.3802, 0.1571, 0.8678], ["N", "2a", 0.4246, 0.0282, 0.5977]], "relaxed_in": "r²SCAN+rVV10", "starting_structure": "a measured one from the Crystallography Open Database"}, "ground_state": {"method": "r²SCAN+rVV10", "program": "dft", "energy_above_hull_meV_per_atom": 141, "magnetic_order": "none"}, "notes_on_the_results": {"notes": ["Without the coupling, neither edge is a threefold level that lies clear of the other bands, so no split-off energy is given.", "Spins at the valence edge: the band's two branches lie within 1 meV of each other. Near the zone-boundary point k = (0.5, 0, −0.5) they have no splitting that is linear in k, or one with a coefficient under 0.05 eV Å.", "Spins at the conduction edge: the band's two branches lie within 1 meV of each other. Near the zone-boundary point k = (0, 0, 0.5) they have no splitting that is linear in k, or one with a coefficient under 0.05 eV Å."]}, "run_times": {"this_property": ["r²SCAN single point (40 atoms, 30 k-points): 16 s on 4 vCPUs (AMD EPYC).", "r²SCAN single point (40 atoms, 120 k-points): 18 s on 16 vCPUs (AMD EPYC).", "r²SCAN single point with band energies, 3 runs (40 atoms, 30 k-points): from 5 s (bands at 10 k-points) to 14 s (bands at 74 k-points) on 16 vCPUs (AMD EPYC), summing to 26 s.", "r²SCAN+SOC single point with band energies (40 atoms, 30 k-points, with a search for the band edges over many further k-points): 53 s on 16 vCPUs (AMD EPYC).", "Together these used 27 vCPU-minutes."]}}